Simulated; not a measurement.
{"formula": "Sr2Cu2Ga", "space_group": "Immm", "property": "Bader charges", "method": {"name": "r²SCAN, with Bader's analysis of the density", "program": "our DFT code", "known_error": "In our tests on over 100 crystals, our DFT code's and VASP's mean charges of an element differed by 0.01 e in the median, and by about 0.3 e at most, in perchlorates, where our DFT code's match a calculation with all the electrons."}, "notes": ["A Bader charge is not an oxidation state: in a salt it's usually smaller, and in an alloy it also counts how the atoms share the space.", "Our own script averages the atoms' charges, and gives any maximum of the density on a bond between two like atoms of a non-metal or metalloid to those atoms.", "Electrons between the atoms, as in an electride, count as an atom's unless the density has a maximum there."], "structure": {"cell": {"a": 4.351, "b": 5.822, "c": 9.54}, "sites": [["Sr", "4i", 0, 0, 0.313], ["Cu", "4g", 0, 0.2163, 0], ["Ga", "2b", 0, 0.5, 0.5]], "relaxed_in": "r²SCAN", "starting_structure": "a calculated one from the Alexandria database"}, "values": {"mean_charges_e": {"Sr": 1.27, "Cu": -0.84, "Ga": -0.85}, "mean_basin_volumes_Å3": {"Sr": 21.4, "Cu": 24.5, "Ga": 28.9}}, "ground_state": {"method": "r²SCAN", "program": "our DFT code", "energy_above_hull_meV_per_atom": 45, "magnetic_order": "none"}, "run_times": {"this_property": ["Our DFT code, r²SCAN single point with Bader charges (5 atoms, 784 k-points): 21 s on 4 vCPUs (AMD EPYC)."]}}